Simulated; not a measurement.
{"formula": "BSeF", "space_group": "R3m", "property": "Pockels effect", "method": {"name": "r²SCAN perturbation theory for χ⁽²⁾, the Raman tensors and the Born charges, and r²SCAN+rVV10 finite displacements for the vibrations at Γ, in a clamped cell at 0 K and at low optical frequency", "program": "The DFT code, with our own scripts for combining those by Veithen, Gonze and Ghosez's formula", "known_error": "In our tests on ten bulk crystals with gaps over 1.5 eV in r²SCAN, a main entry was typically 16% from the measured one and 0.6 to 1.3 times it, but three or four times off against films of AlN and GaN, and other entries were rougher."}, "notes": ["r is in Voigt's notation, with x along a and z along c. Symmetry gives the entries that aren't listed, and all change sign in the inverted crystal.", "Each largest value is over all polarisations of the light and directions of the field. The field's sense, which isn't given, is the one that makes r positive, and its parts' signs follow that.", "A field E changes the refractive index n by −n³rE/2.", "The remaining notes are on the crystal's structure and ground state.", "The gap in r²SCAN+rVV10 is typically 20 to 30% too narrow, by our tests."], "structure": {"cell": {"a": 3.276, "c": 15.352}, "sites": [["B", "3a", 0, 0, 0], ["Se", "3a", 0, 0, 0.3932], ["F", "3a", 0, 0, 0.9127]], "relaxed_in": "r²SCAN+rVV10", "starting_structure": "a calculated one from the Alexandria database"}, "values": {"largest_r_pm_per_V": 2.05, "largest_n3r_pm_per_V": 17.8, "largest_n3r_over_the_permittivity_along_the_field_pm_per_V": 3.31, "of_the_largest_r": {"light_polarised": "at θ = 50° from z and φ = −30° from x", "field": "at θ = 71° from z and φ = −30° from x", "electrons_part_pm_per_V": 0.92, "ions_part_pm_per_V": 1.12, "clamped_permittivity_along_the_field": 6.68, "vibrations_that_give_most": [{"frequency_cm-1": 552, "part_pm_per_V": 1.47, "kinetic_energy": "90% on B"}, {"frequency_cm-1": 213, "part_pm_per_V": -0.29, "kinetic_energy": "80% on F and 20% on Se"}]}, "of_the_largest_n3r": {"light_polarised": "at θ = 68° from z and φ = −30° from x", "field": "at θ = 73° from z and φ = −30° from x", "refractive_index": 2.159, "r_pm_per_V": 1.76, "electrons_part_pm_per_V": 0.61, "ions_part_pm_per_V": 1.15, "vibrations_that_give_most": [{"frequency_cm-1": 552, "part_pm_per_V": 1.4, "kinetic_energy": "90% on B"}, {"frequency_cm-1": 213, "part_pm_per_V": -0.25, "kinetic_energy": "80% on F and 20% on Se"}]}, "of_the_largest_n3r_over_the_permittivity": {"light_polarised": "at θ = 69° from z and φ = −30° from x", "field": "at θ = 30° from z and φ = −30° from x", "refractive_index": 2.173, "r_pm_per_V": 1.26, "electrons_part_pm_per_V": 0.66, "ions_part_pm_per_V": 0.6, "clamped_permittivity_along_the_field": 3.88, "vibrations_that_give_most": [{"frequency_cm-1": 552, "part_pm_per_V": 0.71, "kinetic_energy": "90% on B"}, {"frequency_cm-1": 1229, "part_pm_per_V": 0.19, "kinetic_energy": "70% on B and 30% on F"}]}, "r_pm_per_V": {"r51": 1.54, "r33": 0.97, "r22": 0.72, "r13": 0.43}, "electrons_parts_pm_per_V": {"r51": 0.69, "r33": 1.56, "r22": 0.0, "r13": 0.33}, "ions_parts_pm_per_V": {"r51": 0.85, "r33": -0.59, "r22": 0.71, "r13": 0.1}, "refractive_indices_for_light_polarised": {"across c": 2.32, "along c": 1.604}}, "ground_state": {"method": "r²SCAN+rVV10", "program": "dft", "energy_above_hull_meV_per_atom": 30, "magnetic_order": "none"}, "notes_on_the_results": {"notes": ["The electrons' response keeps r²SCAN's own gap, which is about 3.5 eV on its k-mesh, though a mesh can miss the band edges. The cell is clamped, as above its acoustic resonances, so the part that a piezoelectric strain adds is left out."]}, "run_times": {"this_property": ["r²SCAN DFPT Raman tensors and χ⁽²⁾ with their ground state (3 atoms, 5×5×5 k-mesh, 13×13×13 k-mesh for the density and further k-points of its own for the field's response): 37 s on 16 vCPUs (Intel Xeon).", "r²SCAN+rVV10 finite-difference Γ-point phonons with their ground state (3 atoms, 196 k-points): 29 s on 4 vCPUs (Intel Xeon).", "r²SCAN DFPT permittivity and Born charges with their ground state (3 atoms, 196 k-points, further k-points of its own for the field's response): 15 s on 4 vCPUs (AMD EPYC).", "Together these used 13 vCPU-minutes."]}}